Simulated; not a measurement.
{"formula": "LiBaFeF6", "space_group": "P312", "property": "magnetic ordering temperature, exchange couplings and magnons", "method": {"name": "r²SCAN+U (U = 2.5 eV on Fe) fit to collinear orders' energies, with a classical Monte Carlo", "program": "The DFT code and UppASD 6.0.2", "known_error": "On oxides and fluorides with a U it was mostly too low, and came within a quarter of the measured ordering temperature for 7 of 9 in our first test but only 1 of 11 in a second, where it gave 0.1 to 2 times the measured one, and it was far too high for a ferromagnetic iodide."}, "notes": ["These values belong to the calculated collinear order, which may well not be the real one, and another order would have others.", "The couplings are from the energies of collinear orders, with the relaxed crystal held. 16 runs were made, in cells of up to 36 atoms. The k-meshes have 18 to 48 points.", "The model leaves out anisotropy, which can hold a collinear order against a small gain.", "The Curie–Weiss temperature is much rougher than an ordering temperature, and can have the wrong sign where couplings compete.", "A coupling's neighbours are the number of such pairs that an atom of its first site has, on average.", "With the same couplings, quantum spins S would have mean-field and Curie–Weiss temperatures (S + 1)/S times as large as these classical ones.", "With a U the couplings and magnons may still be too strong. Classical spins order too low, which can hide that in the temperature.", "The remaining notes are on the crystal's structure and ground state.", "In our tests on five chlorides and bromides, the gap in r²SCAN with a U was up to 1.5 eV too narrow. We have tested no fluoride, whose gap may be several eV too narrow.", "r²SCAN+U can choose the wrong magnetic order, or give one to a crystal that really has none."], "caution": "Some of these results are doubtful; see the notes after them.", "values": {"curie_temperature_K": null, "mean_field_temperature_K": null, "curie_weiss_temperature_K": -1.3, "model_keeps_the_order": false, "magnon_bandwidth_meV": null, "mean_spins_with_what_they_induce_μB": {"Fe": 5.0}, "chief_couplings": [{"pair": "Fe–Fe", "distance_Å": 5.26, "neighbours": 6, "J_meV": -0.03}, {"pair": "Fe–Fe", "distance_Å": 5.56, "neighbours": 2, "J_meV": -0.01}, {"pair": "Fe–Fe", "distance_Å": 7.65, "neighbours": 6, "J_meV": -0.02}, {"pair": "Fe–Fe", "distance_Å": 7.65, "neighbours": 6, "J_meV": 0.0}]}, "structure": {"cell": {"a": 5.256, "c": 5.561}, "sites": [["Li", "1a", 0, 0, 0], ["Ba", "1d", "1/3", "2/3", 0.5], ["Fe", "1e", "2/3", "1/3", 0], ["F", "6l", 0.3451, 0.0551, 0.2009]], "relaxed_in": "r²SCAN+U (U = 2.5 eV on Fe)", "starting_structure": "a calculated one from the Alexandria database"}, "ground_state": {"method": "r²SCAN+U", "program": "dft", "energy_above_hull_meV_per_atom": 16, "magnetic_order": "ferromagnetic", "kind_of_order_is_decided_in_this_method": false}, "notes_on_the_results": {"notes": ["They are fitted to E = −Σ J e·e over pairs of unit vectors, so a positive J favours parallel spins. There are 5 couplings, out to 9.1 Å, which take in those of longer bonds. Of the couplings, 1 is too small to tell from none, and taken as none. The fit misses the energies by 0.00 meV per spin, where those energies span 0.25 meV per spin. One of the orders lies 0.25 meV per spin below the calculated order.", "All of one atom's couplings add up to: Fe −0.34 meV.", "Cooled in UppASD, the model ends in a spiral with a period of about 7.6 Å, 0.29 meV per spin below this order. In that state the Fe–Fe pairs at 5.26 Å that are parallel in this order have a mean cosine of −0.50, and the Fe–Fe pairs at 7.65 Å that are parallel in this order have a mean cosine of −0.16.", "In a classical Monte Carlo (UppASD) the cooled state orders at 0.67 K, against 0.89 K in mean field. Since that state isn't the collinear order that was calculated, neither of its temperatures is given as a value.", "The remaining notes are on the crystal's structure and ground state.", "The magnetic order is undecided, since the lowest states are too close to rank with confidence.", "The gap depends on the order: in r²SCAN+U and on the same k-points, another state, with opposed spins and no net moment, has a gap that is 0.05 eV wider."]}, "run_times": {"this_property": ["r²SCAN+U single point, 6 runs (18 atoms, spin-polarised): from 35 s (48 k-points) to 75 s (36 k-points) on 4 vCPUs (Intel Xeon), summing to 5.5 min.", "r²SCAN+U single point, 10 runs (36 atoms, spin-polarised): from 10 s to 38 s (both of those: 18 k-points) on 16 vCPUs, summing to 3.4 min.", "UppASD, classical Heisenberg Monte Carlo temperature scan with the model's ground state (1 spin and 10 couplings per cell, supercells of some thousands of spins): 46 s on 16 vCPUs (AMD EPYC).", "Together these used 89 vCPU-minutes."]}}